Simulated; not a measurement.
{"formula": "SbSeBr", "space_group": "Pnma", "property": "spin–orbit splittings at the band edges", "method": {"name": "r²SCAN with spin–orbit coupling", "program": "dft", "known_error": "In our tests on 11 semiconductors with no atom heavier than tellurium, r²SCAN's split-off energies were typically 5% under the measured ones (in Carrier and Wei, arXiv:cond-mat/0403409), while its gaps are usually too narrow, and its spin splittings have had only one test against measurement (Sakano et al., arXiv:1205.3005)."}, "notes": ["The bands, and so the gap, were made self-consistent with spin–orbit coupling, with no atom moved.", "The crystal has an inversion, which with time reversal keeps every level twofold, so no band's spins are split.", "Coordinates of k are in the reciprocal axes of the conventional cell.", "The remaining notes are on the crystal's structure and ground state.", "The gap in r²SCAN+rVV10 is typically 20 to 30% too narrow, by our tests."], "structure": {"cell": {"a": 8.437, "b": 4.013, "c": 10.245}, "sites": [["Sb", "4c", 0.1168, 0.25, 0.1359], ["Se", "4c", 0.3254, 0.25, 0.4544], ["Br", "4c", 0.0207, 0.25, 0.6836]], "relaxed_in": "r²SCAN+rVV10", "starting_structure": "a calculated one from the Materials Project"}, "values": {"r²SCAN_gap_without_the_coupling_eV": 1.55, "r²SCAN_gap_with_the_coupling_eV": 1.45, "valence_top_at": "near k = (0, 0.17, 0)", "conduction_bottom_at": "near k = (0.27, 0, 0.31)", "valence_spin_splitting_meV": 0, "valence_spin_splitting_coefficient_α_eV_Å": 0, "conduction_spin_splitting_meV": 0, "conduction_spin_splitting_coefficient_α_eV_Å": 0}, "measured": ["Measured: band gap 1.84 eV (SbSI type).", "Measured: band gap 1.92 eV (single crystal, photoconductivity spectrum)."], "ground_state": {"method": "r²SCAN+rVV10", "program": "dft", "energy_above_hull_meV_per_atom": 0, "magnetic_order": "none"}, "notes_on_the_results": {"notes": ["Without the coupling, neither edge is a threefold level that lies clear of the other bands, so no split-off energy is given."]}, "run_times": {"this_property": ["r²SCAN single point, 2 runs (12 atoms): 11 s (36 k-points) and 23 s (120 k-points) on 4 vCPUs (Intel Xeon).", "r²SCAN single point with band energies (12 atoms, 36 k-points, bands at 69 k-points): 10 s on 16 vCPUs (Intel Xeon).", "r²SCAN single point with band energies (12 atoms, 36 k-points, bands at 32 k-points): 24 s on 4 vCPUs (Intel Xeon).", "r²SCAN+SOC single point with band energies (12 atoms, 36 k-points, with a search for the band edges over many further k-points): 25 s on 16 vCPUs (Intel Xeon).", "Together these used 13 vCPU-minutes."]}}